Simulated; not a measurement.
{"step": "SiH2Br2* → SiHBr2* + H*", "face": "tetragonal MoSi₂(110)", "about": "Part of a network of reactions for the thermal atomic layer deposition of MoSi2 on itself. The slab was cut from the crystal at rev-vdW-DF2's lattice (a = 3.215, c = 7.867 Å), and is 6.8 Å thick, with its lowest 50% of atoms held and Mo and Si outermost. In rev-vdW-DF2 its surface energy is 8% above that of the lowest face that was tried, (112), at chemical potentials midway between those of the film's equilibria with its two neighbouring solids. In rev-vdW-DF2's tests of this slab with Cl, CO and an adatom, a finer k-mesh than the energies' moved an energy of adsorption by up to 0.005 eV (0.2%), a wider cell (where the site was the same) by 0.007 eV (0.3%), and more held layers by 0.04 eV (2.1%), where the percentages are of those energies' mean size. The film is taken to be this form of the crystal, though it may grow in another, or be amorphous.", "method": "Plane-wave PAW DFT in our DFT code. rev-vdW-DF2 made the structures and vibrations, from starts that learned potentials proposed, and r²SCAN+rVV10, optB88-vdW and RPBE are single points on those structures. optB88-vdW is close kin to rev-vdW-DF2, so their agreement shows little, and RPBE has no dispersion, so it binds large fragments too weakly. A star marks what is adsorbed. Each fragment is alone in its cell on a clean face, where a film that grows is crowded and rough. Energies are electronic, with no zero-point energy unless they say so. The slab is Mo28Si56, with its lowest 42 atoms held, in a cell of 1.25 nm² by 22.5 Å, with a dipole correction. Its k-mesh is 2×2 shifted for structures and 3×3 for energies, which are extrapolated from a Gaussian smearing of 0.2 eV. Each energy had a search for lower electronic states. rev-vdW-DF2's also tested for a magnet, and the other methods have spin only where it found one. Wavenumbers are with the slab held still, so by the reduced mass the stretch of a bond to one of its atoms is too low, by up to about half where that atom is much the lighter. Reactants and products are each at their lowest found, and apart, from runs that aren't among those timed here. For a metal complex that any cycle doses, a whole silane, H2, O2, O3 and N2O, that is only among the forms in which it lands from the gas. Free molecules and solids were relaxed in rev-vdW-DF2 too, in cells and meshes of their own, and each method has one cutoff for them and the slab. Atoms count as bonded within 1.22 times the sum of their covalent radii plus 0.1 Å, and hollows of different stacking aren't told apart.", "search": "The learned potential PET-MAD began 18 scans and 40 guesses with the bonds half made, and refined the lowest, which it also tried at 24 other places. Another learned potential climbed from 32 copies of the lowest tops. DFT tried 2 of the lowest paths, and a lower one may exist. Moves between sites and conformers are taken to be faster than the step. One calculator jumped between all these structures, which is the likely cause of any warning on its trajectory's energy.", "known_errors": ["Against 15 barriers of small molecules on Ru, Rh, Ir and NiAl, derived from measurements (three are those of functionals that match molecular beams, one of them RPBE), the mean absolute error was 0.41 eV (46% of the mean size) in rev-vdW-DF2, 0.50 (55%) in r²SCAN+rVV10, 0.35 (39%) in optB88-vdW and 0.16 (18%) in RPBE. On average rev-vdW-DF2 put the 7 from the gas 0.56 eV (77%) too low, the 5 splittings on the surface 0.29 eV (31%) too low and the 3 recombinations 0.28 eV (22%) too high. In rev-vdW-DF2, 29 differences between them of over 0.2 eV (0.87 on average) were 58% off, and 86% had the right sign. So rev-vdW-DF2 missed our pass mark (0.2 eV and 25%, with differences under 50% off and 85% right in sign). RPBE met it. Trends between faces are barely tested. No measured case had a halogen, a precursor or a large ligand, or was on Mo or a silicide.", "A random 162 steps were searched again on PET-MAD alone, about three times as hard and from another seed. In rev-vdW-DF2 its top was over 0.1 eV lower (about 14% of a typical barrier) in 24, and that much higher in 11. Only 10 of the lower ones were converged saddles that lead to the products, and those were at most 0.5 eV lower.", "As a test of the program alone, VASP made r²SCAN+rVV10 single points on the same structures for 1099 steps of smaller fragments without spin. Its barriers differed from our DFT code's by a mean 0.004 eV (0.6% of their mean size), and by at most 0.03."], "outcome": "In DFT a rough band between a minimum of the reactants and one of the products showed no saddle above both, so the top is the highest minimum on it.", "top_above_the_reactants_eV": {"rev-vdW-DF2": 0.01, "r²SCAN+rVV10": 0.0, "optB88-vdW": 0.01, "RPBE": 0.02, "range": "0.02 eV, of values near zero (0.01 eV without RPBE)"}, "top_above_the_free_molecule_eV": {"rev-vdW-DF2": -2.15, "r²SCAN+rVV10": -2.05, "optB88-vdW": -2.04, "RPBE": -0.84, "range": "1.31 eV, 74% of their mean size (0.11 eV without RPBE)", "signs": "agree"}, "reaction_energy_eV": {"rev-vdW-DF2": -0.05, "r²SCAN+rVV10": -0.03, "optB88-vdW": -0.09, "RPBE": -0.03, "range": "0.06 eV, of values near zero (0.06 eV without RPBE)", "signs": "too near zero to tell"}, "rates": {"about": "By transition-state theory, at kT/h over the highest in free energy of the top and the two sides, with no tunnelling, diffusion or count of equivalent paths. Where two fragments meet, a constant is per site, and is to be multiplied by both coverages. The adsorbate's atoms vibrate harmonically on a rigid slab, with imaginary modes and those under 50 cm⁻¹ raised to that, which understates the entropy of what is loosely bound.", "°C": [200, 300, 400], "forward": {"rev-vdW-DF2_zero_point_change_to_the_top_eV": -0.02, "rev-vdW-DF2_prefactor_over_the_top_at_300_°C_per_s": "9.9e+12", "log10_rate_constant_per_s": {"rev-vdW-DF2": [13.0, 13.1, 13.1], "r²SCAN+rVV10": [13.0, 13.1, 13.1], "optB88-vdW": [13.0, 13.1, 13.1], "RPBE": [12.9, 13.0, 13.0], "range": [0.1, 0.1, 0.1], "range_without_RPBE": [0.0, 0.0, 0.0]}}, "backward": {"rev-vdW-DF2_zero_point_change_to_the_top_eV": 0.01, "rev-vdW-DF2_prefactor_over_the_top_at_300_°C_per_s": "7.1e+12", "log10_rate_constant_per_s": {"rev-vdW-DF2": [12.0, 12.2, 12.3], "r²SCAN+rVV10": [12.2, 12.4, 12.5], "optB88-vdW": [11.6, 11.8, 12.0], "RPBE": [12.1, 12.3, 12.4], "range": [0.6, 0.6, 0.5], "range_without_RPBE": [0.6, 0.6, 0.5]}}, "from_the_gas": {"about": "Of an ideal gas that is trapped at every collision, and then either leaves or takes this step, on 15 sites a nm².", "collisions_per_site_and_s_at_10_Pa": [5900.0, 5300.0, 4900.0], "log10_chance_per_collision": {"rev-vdW-DF2": [0.0, 0.0, 0.0], "r²SCAN+rVV10": [0.0, 0.0, 0.0], "optB88-vdW": [0.0, 0.0, 0.0], "RPBE": [0.0, 0.0, 0.0], "range": [0.0, 0.0, 0.0], "range_without_RPBE": [0.0, 0.0, 0.0]}}}, "in_rev-vdW-DF2": {"apart": {"SiH2Br2*": "Br to 1 Mo (×2); Si to 1 Mo and 1 Si; H to 1 Mo", "SiHBr2*": "Br to 1 Mo (×2); Si to 1 Mo and 1 Si", "H*": "H to 1 Mo"}, "along_the_path": {"before": {"eV_against_the_top_on_the_structures_mesh": -0.04, "parting_Si2–H3_Å": 1.93, "bonded": "Br to 1 Mo (×2); Si to 1 Mo and 1 Si; H to 1 Mo"}, "top": {"eV_against_the_top_on_the_structures_mesh": 0.0, "parting_Si2–H3_Å": 2.6, "bonded": "Br to 1 Mo (×2); Si to 1 Mo and 1 Si; H to 1 Mo"}, "after": {"eV_against_the_top_on_the_structures_mesh": 0.0, "parting_Si2–H3_Å": 2.6, "bonded": "Br to 1 Mo (×2); Si to 1 Mo and 1 Si; H to 1 Mo"}}, "at_the_top": {"bonds_to_the_slab_Å": {"Br1–Mo(s)": [2.75], "Si2–Mo(s)": [2.47], "Si2–Si(s)": [2.73], "H3–Mo(s)": [1.79], "Br5–Mo(s)": [2.79]}, "own_bonds_Å": {"Br1–Si2": 2.53, "Si2–H4": 1.5, "Si2–Br5": 2.53}, "bader_charge_e": -0.84, "bader_charges_e": {"Br1": -0.53, "Si2": 1.19, "H3": -0.37, "H4": -0.62, "Br5": -0.53}, "work_function_eV": {"clean": 4.45, "with_it": 4.66}, "d_band_centre_of_the_bonded_atoms_when_clean_eV": -0.11, "largest_move_of_a_slab_atom_Å": 0.23, "wavenumbers_cm-1": "48 68 81 112 121 126 184 217 261 313 493 607 677 1549 2089", "structure_Å": "Br1 0.00 0.00 2.54; Si2 -0.21 2.49 2.15; H3 1.31 4.42 1.32; H4 0.10 2.82 3.59; Br5 -2.70 2.29 2.55; Mo(s) -0.23 -0.88 -0.06; Si(s) -1.15 1.50 -0.21; Mo(s) 0.55 3.45 0.01; Mo(s) -3.63 2.07 -0.06"}}, "doubts": ["Some of these results are doubtful; see the notes after them."], "notes_on_the_results": {"doubts": ["On PET-MAD the molecule broke as it landed in 33 of 112 tries, so it probably also has a faster way to split than this one."]}, "run_times": ["a search for a fragment's poses with the learned potential PET-MAD (89 atoms): 1,074 s on 16 vCPUs (Intel Xeon).", "a search for a step's saddles with the learned potential PET-MAD (89 atoms): 612 s on 16 vCPUs (AMD EPYC).", "rev-vdW-DF2 search for a saddle and its ends in our DFT code, with the learned potential PET-MAD choosing the steps (89 atoms): 1,358 s on 16 vCPUs (AMD EPYC).", "rev-vdW-DF2 relaxation of a slab in our DFT code (84 atoms): 23 s on 16 vCPUs (AMD EPYC).", "rev-vdW-DF2 single point on a slab in our DFT code, with a search for lower electronic states, 3 runs (84 to 89 atoms): 35 to 324 s each on 16 vCPUs (AMD EPYC, Intel Xeon).", "r²SCAN+rVV10 single point on a slab in our DFT code, with a search for lower electronic states, 2 runs (84 to 89 atoms): 89 to 251 s each on 16 vCPUs (AMD EPYC, Intel Xeon).", "optB88-vdW single point on a slab in our DFT code, with a search for lower electronic states, 2 runs (84 to 89 atoms): 50 to 63 s each on 16 vCPUs (AMD EPYC, Intel Xeon).", "RPBE single point on a slab in our DFT code, with a search for lower electronic states, 2 runs (84 to 89 atoms): 39 to 101 s each on 16 vCPUs (AMD EPYC, Intel Xeon).", "searches for saddles and their ends with a learned potential, and not DFT (89 atoms): 24 s on one shared H100.", "rev-vdW-DF2 force constants of an adsorbate by finite differences in our DFT code (89 atoms): 673 s on 16 vCPUs (Intel Xeon)."]}